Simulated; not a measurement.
{"formula": "FeRhAl2", "space_group": "I4/mmm", "property": "relaxed structure and formation energy", "method": {"name": "r²SCAN", "program": "dft", "known_error": "On magnetic metals in our tests, it missed measured formation enthalpies by 0.08 eV per atom and volumes by 2% on average. Its competing phases and elements may have used any of our builds. Put on one zero, their energies agreed within 0.13 meV per atom in nine of ten, but about one magnetic run in fifty ended in another state."}, "notes": ["A learned potential took the relaxation's first steps, and DFT finished it. No distortion of lower symmetry was looked for, except any that an order of spins or orbitals brings, so the crystal may be unstable against one.", "The hull is built from a list of measured and predicted phases of these elements, in the same method. Most of those were relaxed by a learned potential and then loosely by DFT, which in a few left the potential's cell as it was.", "In our tests the cohesive energies of 22 transition metals missed by 0.4 eV per atom on average, and a compound carries its elements' errors in proportion.", "The states at the Fermi level are averaged over about 0.1 eV.", "The formation energy is relative to ferromagnetic bcc Fe, fcc Rh and fcc Al.", "r²SCAN puts the magnetic metals Cr, Fe and Co too low in energy beside many of their compounds, so one that has been made can seem unstable, most of all where that element is among its competing phases. In our tests, the formation energies of CoSb, Co₂P, Zr₂Co, HfCo₂, FeGe, FeSi and Cr₃Si lay about 0.1 to 0.2 eV per atom above measured ones, but those of Pt's alloys with Cr or Fe (CrPt₃, FePt, FePt₃ and Fe₃Pt) lay about as far below.", "r²SCAN can give a metal moments that are too large, or that the real one lacks, and can choose the wrong order."], "values": {"formation_energy_eV_per_atom": -0.676, "energy_above_hull_meV_per_atom": 30, "cohesive_energy_eV_per_atom": 5.0, "band_gap_eV": 0.0, "states_at_fermi_level_per_eV_per_atom": 0.23, "unenhanced_sommerfeld_coefficient_mJ_per_K2_per_mol_of_atoms": 0.53, "density_g_per_cm3": 6.81, "volume_Å3_per_atom": 12.96, "magnetic_order": "antiferromagnetic", "kind_of_order_is_decided_in_this_method": true, "net_moment_μB_per_formula_unit": 0.0, "dimensions_of_bonding": 3, "is_polar": false, "nearest_neighbours_Å": {"Fe–Al": 2.57, "Rh–Al": 2.57}, "neighbours": {"Fe": "8 Al at 2.57 Å and 4 Rh at 2.86 Å", "Rh": "8 Al at 2.57 Å and 4 Fe at 2.86 Å", "Al": "4 Fe at 2.57 Å, 4 Rh at 2.57 Å and 4 Al at 2.86 Å"}, "lowest_mixture_of_other_formulas": [{"formula": "Fe2Al", "space_group": "P-3m1", "share_of_atoms": 0.375, "formation_energy_eV_per_atom": -0.227, "structure_is_from": "Alexandria"}, {"formula": "RhAl", "space_group": "Pm-3m", "share_of_atoms": 0.333, "formation_energy_eV_per_atom": -1.167, "structure_is_from": "the Materials Project"}, {"formula": "Rh2Al5", "space_group": "P6_3/mmc", "share_of_atoms": 0.292, "formation_energy_eV_per_atom": -0.797, "structure_is_from": "the Materials Project"}], "energy_above_that_mixture_meV_per_atom": 30}, "structure": {"cell": {"a": 4.042, "c": 6.346}, "sites": [["Fe", "2a", 0, 0, 0], ["Rh", "2b", 0, 0, 0.5], ["Al", "4d", 0, 0.5, 0.25]], "relaxed_in": "r²SCAN", "before_relaxation": {"source": "a calculated one from the Materials Project", "space_group": "Fm-3m", "cell": {"a": 5.83}, "sites": [["Fe", "4a", 0, 0, 0], ["Rh", "4b", 0.5, 0.5, 0.5], ["Al", "8c", 0.25, 0.25, 0.25]]}}, "notes_on_the_results": {"notes": ["The crystal's relaxation began in space group Fm-3m with 4 atoms in the primitive cell, and didn't keep that symmetry.", "Another structure of this formula, one from Alexandria in space group Fmmm, lies 8 meV per atom above the crystal.", "Its electrons could fill whole bands, but these overlap the next by at least 1.39 eV."]}, "run_times": {"relaxation_and_ground_state": ["The learned potential PET-OMat, first guess at the structure, which DFT may not use (4 atoms): 8 s on 4 vCPUs (AMD EPYC).", "r²SCAN single point, 16 runs: from 3 s (4 atoms, 6×6×6 k-mesh, spin-polarised) to 57 s (16 atoms, 216 k-points, spin-polarised, light settings) on 4 vCPUs, summing to 3.7 min.", "r²SCAN relaxation, 7 runs (4 atoms): from 6 s (9×9×9 k-mesh, spin-polarised, 4 steps) to 20 s (9×9×9 k-mesh, spin-polarised, 6 steps) on 4 vCPUs, summing to 78 s.", "r²SCAN relaxation, 8 runs (spin-polarised): from 5 s (8 atoms, 384 k-points, 4 steps) to 8 s (4 atoms, 16×16×16 k-mesh, 3 steps) on 16 vCPUs (AMD EPYC), summing to 55 s.", "r²SCAN single point with band energies (8 atoms, 810 k-points, bands at 205 k-points, spin-polarised): 18 s on 16 vCPUs (Intel Xeon).", "Together these used 40 vCPU-minutes."]}}